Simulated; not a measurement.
{"formula": "Sr2OI2", "space_group": "Ibam", "property": "effective masses", "method": {"name": "r²SCAN+rVV10 without spin–orbit coupling or phonons, as the bare bands' conductivity masses, averaged over each edge's carriers at 300 K", "program": "The DFT code and BoltzTraP2 26.3.1", "known_error": "In our tests against HSE06 with spin–orbit coupling, r²SCAN's mean masses were 8% off for the electrons of 12 semiconductors and 13% off for the holes of nine, which were mostly too light."}, "notes": ["A carrier's mass is the harmonic mean over directions.", "The distance to the next band is the least at one k-point, among the states within 0.1 eV of the edge.", "Spin–orbit coupling on its heavy atoms can change the masses markedly.", "Coordinates of k are in the reciprocal axes of the conventional cell.", "The remaining notes are on the crystal's structure and ground state.", "The gap in r²SCAN+rVV10 is typically 20 to 30% too narrow, by our tests.", "With spin–orbit coupling a gap in r²SCAN+rVV10 is usually too narrow, so it needn't be nearer the real one than the gap without."], "caution": "Some of these results are doubtful; see the notes after them.", "structure": {"cell": {"a": 7.379, "b": 13.063, "c": 6.485}, "sites": [["Sr", "8j", 0.1719, 0.0902, 0], ["O", "4a", 0, 0, 0.25], ["I", "8j", 0.1513, 0.3493, 0]], "relaxed_in": "r²SCAN+rVV10", "starting_structure": "a measured one from the Crystallography Open Database"}, "values": {"electron_mass_mₑ": 0.5, "electron_masses_by_direction_mₑ": {"along c": 0.41, "along b": 0.43, "along a": 0.84}, "electron_density_of_states_mass_mₑ": 0.52, "effective_density_of_conduction_states_at_300_K_per_cm3": 9.4e+18, "conduction_bottom_at": "zone-boundary point k = (0, 1, 0)", "distance_to_the_next_conduction_band_eV": 1.17, "hole_mass_mₑ": 1.4, "hole_masses_by_direction_mₑ": {"along c": 0.84, "along a": 1.4, "along b": 3.9}, "hole_density_of_states_mass_mₑ": 3.2, "effective_density_of_valence_states_at_300_K_per_cm3": 1.4e+20, "valence_top_at": "near k = (0, 1, 0.27)", "distance_to_the_next_valence_band_eV": 0.01}, "ground_state": {"method": "r²SCAN+rVV10", "program": "dft", "energy_above_hull_meV_per_atom": 0, "magnetic_order": "none"}, "notes_on_the_results": {"notes": ["With spin–orbit coupling the valence top is at Γ, so the holes' masses may differ from these."]}, "run_times": {"this_property": ["r²SCAN+rVV10 single point with band energies, 2 runs (10 atoms, 32 k-points): 8 s (bands at 1 k-point) and 13 s (bands at 40 k-points) on 4 vCPUs (AMD EPYC).", "r²SCAN+rVV10 single point with band energies, 5 runs (10 atoms, 32 k-points): from 9 s (bands at 67 k-points) to 20 s (bands at 320 k-points) on 16 vCPUs (AMD EPYC), summing to 80 s.", "BoltzTraP2, band interpolation and Boltzmann transport (10 atoms, 5 bands, 574 irreducible k-points): 17 s on 4 vCPUs (AMD EPYC).", "Together these used 24 vCPU-minutes."]}}